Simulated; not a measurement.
{"formula": "Cs4AuH2Cl", "space_group": "P2/m", "property": "refractive index and optical absorption", "method": {"name": "r²SCAN+rVV10 by independent particles, moved to HSE06's gap, without excitons, local fields, phonons or spin–orbit coupling", "program": "dft", "known_error": "In our tests on 54 crystals with direct gaps over 1.2 eV, it missed the refractive index measured below the gap by 3% on average, while Abbe numbers were about a quarter too high, and absorption near the edge was often only half the measured."}, "notes": ["If p, d or f levels of Au form a band edge, spin–orbit coupling mixes them, which can shrink the spread between polarisations.", "The onsets share the error of HSE06's gap. In our tests on 150 semiconductors to which it gave 1 to 4 eV, HSE06 missed the measured gap by 0.3 eV on average, and was up to about 1 eV too narrow in ionic ones.", "Coordinates of k are in the reciprocal axes of the conventional cell.", "The remaining notes are on the crystal's structure and ground state.", "In our tests on compounds of Rh, Ir, Pd, Pt or Au with oxygen or a halogen, the gap in r²SCAN+rVV10 was typically 30 to 50% narrower than HSE06's, which may itself be too wide."], "caution": "Some of these results are doubtful; see the notes after them.", "values": {"refractive_index_at_long_wavelengths": 1.82, "electronic_permittivity": 3.3, "refractive_index_at_589_nm": 1.9, "refractive_index_at_589_nm_by_polarisation": {"at 7° from a": 1.89, "nearly perpendicular to the ab plane": 1.91, "along b": 1.92}, "birefringence_at_long_wavelengths": 0.016, "birefringence_at_589_nm": 0.029, "abbe_number": 11, "onset_of_direct_absorption_at_1_per_μm_eV": 2.95, "onset_above_band_gap_eV": 0.06, "onset_of_direct_absorption_at_10_per_μm_eV": 3.59, "direct_absorption_at_589_nm_per_μm": 0, "efficiency_of_an_ideal_solar_cell_0.5_μm_thick_by_direct_absorption_percent": 5.1}, "structure": {"cell": {"a": 8.166, "b": 4.672, "c": 8.219, "beta": 109.06}, "sites": [["Cs", "2m", 0.2459, 0, 0.722], ["Cs", "2n", 0.2679, 0.5, 0.283], ["Au", "1a", 0, 0, 0], ["H", "1f", 0, 0.5, 0.5], ["H", "1g", 0.5, 0, 0.5], ["Cl", "1e", 0.5, 0.5, 0]], "relaxed_in": "r²SCAN+rVV10", "starting_structure": "a calculated one from the Alexandria database"}, "ground_state": {"method": "r²SCAN+rVV10", "program": "dft", "energy_above_hull_meV_per_atom": 51, "magnetic_order": "none"}, "notes_on_the_results": {"notes": ["Every transition is moved up by 0.48 eV, which makes the least direct gap 2.89 eV, as in HSE06. That is also its band gap.", "The transition across r²SCAN+rVV10's least direct gap, at the zone-boundary point k = (0.5, 0.5, −0.5), is allowed: its Kane energy 2|p|²/m is 1.47 eV, as a mean over polarisations.", "Some polarisation reaches 1 per μm at 2.90 eV, and at 3.41 eV all of them do, a spread of 0.51 eV. The first polarisation lies along b and the last at 20° from a, 90° apart.", "Up to 10 eV, the mean ε₂, smoothed by 0.1 eV, has peaks of 2.8 at 4.2 eV, 3.7 at 5.1 eV, 2.8 at 5.8 eV and 1.7 at 9.0 eV.", "Sunlight (AM1.5G) offers 2.5 mA/cm² above the band gap of 2.89 eV, of which a film 500 nm thick on a mirror, with no reflection at its front, absorbs 2.1. With only the radiative loss of a perfect absorber with that gap, a film's efficiency would be 5.1%.", "Spin–orbit coupling, which is left out, narrows the least direct gap by 0.05 eV, and may move the onsets by as much."]}, "run_times": {"this_property": ["HSE06 single point with band energies (8 atoms, 45 k-points, bands at 7 k-points): 18 s on 16 vCPUs (Intel Xeon).", "r²SCAN+rVV10 single point with independent-particle optics (8 atoms, 54 k-points, 83 bands, k·p interpolation between the k-points): 54 s on 4 vCPUs (Intel Xeon).", "r²SCAN+rVV10 single point with independent-particle optics (8 atoms, 54 k-points, 1 k-point for the optics, 18 empty bands): 34 s on 4 vCPUs (Intel Xeon).", "Together these used 11 vCPU-minutes."]}}